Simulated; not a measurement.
{"formula": "Rb2CoFeS4", "space_group": "Fddd", "property": "lattice thermal conductivity", "of": {"temperature_K": 300}, "method": {"name": "the phonons' Boltzmann equation with three-phonon, four-phonon and isotope scattering but none by electrons or spins, and wave-like tunnelling between branches, on forces from r²SCAN+rVV10", "program": "The DFT code, phono3py 4.13 and FourPhonon 1.3, with our own scripts for the force constants", "known_error": "In our test on six metals, against the lattice's part in published calculations that have the electrons' scattering, three came within 15% and three were about 2 to 4 times too high, and four carbides and nitrides that we checked for their high values were 4 to 9 times too high."}, "notes": ["The crystal is taken as perfectly ordered, and any mixing of its elements on one kind of site, as in a solid solution, would usually lower the conductivity, and greatly if their masses differ widely.", "The conductivity is a mean over directions, for the perfect lattice as it is at 0 K, whether or not that survives to this temperature.", "The force constants were fitted to the forces in 86 randomly displaced supercells, without the long-range forces of Born charges, which need a gap.", "The forces are those of the ferrimagnetic state that was calculated, at 0 K. Heat that the spins carry is left out, and so is their scattering of phonons. That scattering would lower the lattice's part, above all where the spins are disordered.", "The strongest bonds set the cubic forces' share, which says little of a loosely held atom.", "The carriers' medians are weighted by the heat that each mode carries, and that of the free path needn't be the product of the other two. These medians follow whichever modes still carry the heat, so more scattering can raise them.", "The carriers' speed along a direction is only its part that way, and the figures that name no direction are of the mean.", "Branches are counted from the lowest at each wavevector.", "The phonons' mesh has 540 wavevectors, and a listed mode's share of the heat is that of all its equivalent wavevectors together. The modes nearest Γ also stand for the longer waves that the mesh misses, so their shares, and those of the lowest frequencies, depend on the mesh.", "Tunnelling between branches is in the conductivity, and is left out of the shares of the heat and of the medians.", "The heat capacity and the diffusivity too are the vibrations' alone.", "The supercells' electrons are smeared by 0.2 eV, which weakens any anomaly that comes from the Fermi surface.", "Wavevectors q are in the reciprocal axes of the conventional cell.", "The remaining notes are on the crystal's structure and ground state.", "Without a U, r²SCAN+rVV10 can turn an insulating sulfide or selenide with moments into a metal, as r²SCAN did GaV₄S₈ in our tests, though most such metals had no gap in HSE06 either.", "r²SCAN+rVV10 can give a metal moments that are too large, or that the real one lacks, and can choose the wrong order."], "caution": "Some of these results are doubtful; see the notes after them.", "structure": {"origin_choice": 2, "cell": {"a": 5.402, "b": 13.082, "c": 23.124}, "sites": [["Rb", "16g", 0.125, 0.125, 0.447], ["Co", "8a", 0.125, 0.125, 0.125], ["Fe", "8b", 0.125, 0.125, 0.625], ["S", "32h", 0.1258, 0.2799, 0.9279]], "relaxed_in": "r²SCAN+rVV10", "starting_structure": "a calculated one from the Alexandria database"}, "values": {"conductivity_W_per_m_K": 1.4, "conductivity_by_axis_W_per_m_K": {"a": 2.8, "b": 0.92, "c": 0.52}, "isotopically_pure_conductivity_W_per_m_K": 1.4, "conductivity_in_100_nm_grains_W_per_m_K": 1.2, "conductivity_by_axis_within_one_100_nm_grain_W_per_m_K": {"a": 2.5, "b": 0.75, "c": 0.44}, "frequency_below_which_heat_is_carried_in_100_nm_grains_cm-1": {"50%": 52, "90%": 185}, "percent_of_heat_by_the_lowest_three_branches_in_100_nm_grains": 40, "lattice_thermal_diffusivity_mm2_per_s": 0.95, "isochoric_heat_capacity_MJ_per_m3_K": 1.49, "heat_carriers": {"median_free_path_nm": 7.0, "median_speed_km_per_s": 2.0, "median_lifetime_ps": 4.1, "percent_of_heat_capacity_that_carries_half_the_heat": 3.2}, "heat_carriers_along_the_best_direction": {"median_speed_km_per_s": 1.9, "median_lifetime_ps": 2.9, "percent_of_heat_capacity_that_carries_half_the_heat": 3.9}, "heat_carriers_along_the_worst_direction": {"median_speed_km_per_s": 1.2, "median_lifetime_ps": 6.6, "percent_of_heat_capacity_that_carries_half_the_heat": 0.32}, "frequency_below_which_heat_is_carried_cm-1": {"50%": 46, "90%": 185}, "percent_of_heat_by_frequency_cm-1": {"0 to 25": 19, "25 to 50": 34, "50 to 75": 13, "75 to 100": 5, "100 to 125": 8, "125 to 150": 3, "150 to 175": 6, "175 to 200": 4, "200 to 225": 4, "over 225": 3}, "percent_of_heat_by_branch": {"1": 15, "2": 15, "3": 16, "4": 8, "5": 6, "6": 4, "7 to 48": 37}, "modes_that_carry_the_most_heat": [{"branch": 3, "at": "q = (0, 1/5, 0)", "equivalent_wavevectors": 2, "frequency_cm-1": 15, "speed_km_per_s": 2.9, "lifetime_ps": 60, "percent_of_heat": 2.5}, {"branch": 3, "at": "q = (1/9, 0, 1/3)", "equivalent_wavevectors": 4, "frequency_cm-1": 31, "speed_km_per_s": 3.9, "lifetime_ps": 12, "percent_of_heat": 2.1}, {"branch": 3, "at": "q = (1/9, 0, 0)", "equivalent_wavevectors": 2, "frequency_cm-1": 31, "speed_km_per_s": 4.3, "lifetime_ps": 14, "percent_of_heat": 1.8}, {"branch": 4, "at": "q = (1/9, 1/5, 1/3)", "equivalent_wavevectors": 8, "frequency_cm-1": 37, "speed_km_per_s": 3.6, "lifetime_ps": 5.7, "percent_of_heat": 1.4}, {"branch": 3, "at": "q = (1/9, 1/5, 0)", "equivalent_wavevectors": 4, "frequency_cm-1": 36, "speed_km_per_s": 4.1, "lifetime_ps": 7.3, "percent_of_heat": 1.3}, {"branch": 2, "at": "q = (1/9, 1/5, 0)", "equivalent_wavevectors": 4, "frequency_cm-1": 18, "speed_km_per_s": 2.2, "lifetime_ps": 20, "percent_of_heat": 1.1}, {"branch": 2, "at": "q = (1/9, 1/5, 1/3)", "equivalent_wavevectors": 8, "frequency_cm-1": 20, "speed_km_per_s": 2.0, "lifetime_ps": 13, "percent_of_heat": 1.0}, {"branch": 3, "at": "q = (0, 1/5, 1/3)", "equivalent_wavevectors": 4, "frequency_cm-1": 19, "speed_km_per_s": 2.5, "lifetime_ps": 18, "percent_of_heat": 1.0}], "heat_capacity_weighted_anharmonic_linewidth_percent_of_frequency": 3.2, "cubic_forces_at_classical_thermal_displacements_percent_of_harmonic": 24, "four_phonon_percent_of_heat_carrying_phonons_scattering": 11, "tunnelling_percent_of_conductivity": 12}, "ground_state": {"method": "r²SCAN+rVV10", "program": "dft", "energy_above_hull_meV_per_atom": 22, "magnetic_order": "ferrimagnetic", "kind_of_order_is_decided_in_this_method": false}, "notes_on_the_results": {"notes": ["These force constants put the top of the spectrum at 394 cm⁻¹, where frozen waves give 440, so the fit is doubtful.", "In r²SCAN+rVV10 the crystal has no gap, or one of under 0.1 eV. Heat that electrons carry, which is most of a good metal's, is left out, and so is their scattering of phonons. In our test, InAs, InSb and black phosphorus, whose calculated gaps are under 0.1 eV, came within 13% of their measured conductivities. Cu, TiC and θ-TaN came within 15% of the lattice's part in published calculations that have that scattering, but W was 4 times as high. Al was about 2 to 3.5 times as high as published even without it. TiN, HfN, TaC and NbC, which were checked for their high values, were 4 to 9 times as high as published lattice parts.", "The conductivity would be 12% higher without four-phonon scattering, and 1% lower in the relaxation-time approximation.", "Our own correction for the longest sound waves, which phono3py's mesh samples poorly, gives 7% of the conductivity.", "The grains' walls are taken to scatter every phonon. The conductivity in grains includes 0.17 W/(m K) of tunnelling, which was calculated again with the walls' scattering added to the modes' widths. The values by axis within one grain include tunnelling.", "Tunnelling isn't calculated again for the mean values without four-phonon scattering and with one isotope of each element, but is held at 0.17 W/(m K).", "By the fitted force constants, the lowest optical mode at Γ is 23 cm⁻¹, moving the atoms mostly along a, with 40% of its kinetic energy on Rb, 35% on S, 13% on Fe and 12% on Co; and the lowest mode of the waves that double the cell, at the zone-boundary point q = (0, 0, 1), is 13 cm⁻¹, with 38% of its kinetic energy on Rb, 33% on S, 15% on Co and 14% on Fe. Under 40 cm⁻¹ the fit can be off by tens of cm⁻¹, and can hide a weak instability. A mode can be low because its atoms are heavy, so these shares needn't show which atom is held most loosely. But a separate calculation by frozen waves gave 639i cm⁻¹ for the lowest mode of the waves that double the cell. So at least one of the two calculations is off there, and the conductivity may be too.", "The fitted force constants give no imaginary phonon.", "Its harmonic spectrum, by frozen waves, has a mode of 639i cm⁻¹ at q = (1/2, 1/2, 1/2). Harmonic force constants are symmetric, but those from this crystal's frozen waves depart from that by up to 8 eV/Å², where under 0.01 is usual. So the waves' forces are unsound, perhaps because the electrons didn't keep one state as the atoms moved, and they don't show whether the crystal would distort. The same may have spoilt the numbers here. r²SCAN can invent an imaginary mode in a magnetic metal: in our test it gave a stable ferromagnet (hcp Co) a large one, in two programs. In those waves only one wavevector has an imaginary mode, as in that test, so it may well be invented, and the same error may be in the other modes.", "The remaining notes are on the crystal's structure and ground state.", "The magnetic order is undecided, since the lowest states are too close to rank with confidence."]}, "run_times": {"this_property": ["Drawing of randomly displaced supercells: 2 s on 4 vCPUs (AMD EPYC).", "r²SCAN+rVV10 single point, 90 runs (spin-polarised): from 45 s (48 atoms, 16 k-points) to 11 min (80 atoms, 16 k-points) on 16 vCPUs, summing to 3.9 h.", "phono3py and FourPhonon, phonon Boltzmann transport with three-phonon scattering and randomly sampled four-phonon processes, after a fit of force constants to given forces (16 atoms, 540 three-phonon q-points): 5.6 min on 16 vCPUs (AMD EPYC).", "Together these used 64 vCPU-hours."]}}